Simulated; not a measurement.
{"formula": "KScSnBr6", "space_group": "P-31c", "property": "spin–orbit splittings at the band edges", "method": {"name": "r²SCAN with spin–orbit coupling", "program": "dft", "known_error": "In our tests on 11 semiconductors with no atom heavier than tellurium, r²SCAN's split-off energies were typically 5% under the measured ones (in Carrier and Wei, arXiv:cond-mat/0403409), while its gaps are usually too narrow, and its spin splittings have had only one test against measurement (Sakano et al., arXiv:1205.3005)."}, "notes": ["The bands, and so the gap, were made self-consistent with spin–orbit coupling, with no atom moved.", "The crystal has an inversion, which with time reversal keeps every level twofold, so no band's spins are split.", "Coordinates of k are in the reciprocal axes of the conventional cell.", "The remaining notes are on the crystal's structure and ground state.", "The gap of a halide in r²SCAN+rVV10 is typically 25 to 35% too narrow, by our tests."], "values": {"r²SCAN_gap_without_the_coupling_eV": 2.85, "r²SCAN_gap_with_the_coupling_eV": 2.8, "valence_top_at": "near k = (0.42, −0.21, 0.08)", "conduction_bottom_at": "near k = (0.33, −0.16, 0.07)", "valence_spin_splitting_meV": 0, "valence_spin_splitting_coefficient_α_eV_Å": 0, "conduction_spin_splitting_meV": 0, "conduction_spin_splitting_coefficient_α_eV_Å": 0}, "structure": {"cell": {"a": 7.326, "c": 13.312}, "sites": [["K", "2b", 0, 0, 0], ["Sc", "2c", "1/3", "2/3", 0.25], ["Sn", "2d", "2/3", "1/3", 0.25], ["Br", "12i", 0.0313, 0.3818, 0.1331]], "relaxed_in": "r²SCAN+rVV10", "starting_structure": "a calculated one from the Alexandria database"}, "ground_state": {"method": "r²SCAN+rVV10", "program": "dft", "energy_above_hull_meV_per_atom": 29, "magnetic_order": "none"}, "notes_on_the_results": {"notes": ["Without the coupling, neither edge is a threefold level that lies clear of the other bands, so no split-off energy is given."]}, "run_times": {"this_property": ["r²SCAN single point, 2 runs (18 atoms): 18 s (32 k-points) and 23 s (75 k-points) on 4 vCPUs (Intel Xeon).", "r²SCAN single point with band energies, 2 runs (18 atoms, 32 k-points, bands at 25 k-points): 11 s each on 16 vCPUs (Intel Xeon).", "r²SCAN+SOC single point with band energies (18 atoms, 32 k-points, with a search for the band edges over many further k-points): 28 s on 16 vCPUs (Intel Xeon).", "Together these used 16 vCPU-minutes."]}}